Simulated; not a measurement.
{"formula": "Nd2Te4O11", "space_group": "C2/c", "property": "Bader charges", "method": {"name": "r²SCAN, with Bader's analysis of the density", "program": "our DFT code", "known_error": "In our tests on ten compounds of lanthanides with 4f in the core, our DFT code's charge on the lanthanide was 0.03 to 0.08 e higher than VASP's, and no other element's differed by more."}, "notes": ["A Bader charge is not an oxidation state: in a salt it's usually smaller, and in an alloy it also counts how the atoms share the space.", "Our own script averages the atoms' charges, and gives any maximum of the density on a bond between two like atoms of a non-metal or metalloid to those atoms.", "The values leave out spin–orbit coupling.", "The remaining notes are on the crystal's structure and ground state.", "Nd is calculated as trivalent, with its 4f electrons held in the core, so their moment and levels are left out. Its PAW file is pslibrary's, regenerated with an added f projector that was set by agreement with VASP.", "The gap in r²SCAN is usually too narrow, but the 4f levels that are left out, above all Pr's and Tb's, can really lie inside a wide gap, and make the real one narrower still.", "The ground state's values with spin–orbit coupling are our DFT code's without it, plus the changes that VASP finds in r²SCAN, since our DFT code can't add it with our PAW files that hold 4f electrons in the core."], "values": {"mean_charges_e": {"Nd": 2.32, "Te": 2.35, "O": -1.27}, "mean_basin_volumes_Å3": {"Nd": 15.8, "Te": 18.2, "O": 14.5}}, "structure": {"cell": {"a": 12.683, "b": 5.252, "c": 16.409, "beta": 105.47}, "sites": [["Nd", "8f", 0.1178, 0.2455, 0.0373], ["Te", "8f", 0.1189, 0.225, 0.7006], ["Te", "8f", 0.1314, 0.2202, 0.3731], ["O", "4e", 0, 0.6519, 0.25], ["O", "8f", 0.0251, 0.0929, 0.5998], ["O", "8f", 0.0728, 0.3789, 0.4535], ["O", "8f", 0.1458, 0.4489, 0.1708], ["O", "8f", 0.2075, 0.0399, 0.943], ["O", "8f", 0.252, 0.4322, 0.3729]], "relaxed_in": "r²SCAN", "starting_structure": "a measured one from the Crystallography Open Database"}, "ground_state": {"method": "r²SCAN", "program": "our DFT code", "energy_above_hull_meV_per_atom": 0, "magnetic_order_without_4f_moments": "none"}, "run_times": {"this_property": ["Our DFT code, r²SCAN single point with Bader charges (34 atoms, 98 k-points): 29 s on 16 vCPUs (AMD EPYC)."]}}